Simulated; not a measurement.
{"material": "amorphous SiO₂/largely crystalline HfO₂ with an oxide layer of 75% Sc and 25% P", "family": "dipole layers between amorphous silica and largely crystalline hafnia", "design": {"dopant": "P", "codopant": "Sc", "share": 75}, "added_cations_1e14_per_cm2": {"P": 1.81, "Sc": 5.44}, "method": "Learned potentials made this structure. NEP89 quenched the two films, and PET-MAD relaxed them, and then, with every mass set to 25 u, melted the middle of the stack at 5000 K, held it at 3200 K for 4.5 ps, cooled it to 1400 K in 9 ps and then to 100 K, and relaxed it. r²SCAN at 500 eV (PAW, Γ point, dipole correction) then relaxed it for up to 12 steps, towards 0.12 eV/Å. Atoms tagged 0 stayed where the potentials put them, and those tagged 2 moved as one body. The undoped stacks' and crystalline oxides' values were calculated beforehand in the DFT code, with the same PAW files. A threshold shift is the vacuum step of a blank, which is the same stack with a layer of HfO₂, less this stack's. In trials with P alone, no chain of bonds joined the silica to the hafnia in 3 of 16 cells. The shift of such a cell is that of two separate faces with the oxide between them, and not of a bonded gate stack.", "check_against_measurements": "This method missed its check: for six elements, differences between mean shifts were 0.32 V off, where 0.25 was allowed and predicting no change gives 0.44. That supports a large change's direction, and not its size. The other quantities are unchecked. No measured shift was compared for P. Measured with Sc alone, in other stacks: −0.05 V for a whole film of its oxide, with fixed charge taken out (Adachi et al., ECS Transactions 11(4), 157, 2007).", "limits": "There is no silicon channel, gate metal or fixed charge, and the layer was put at the interface by hand. The potentials have no explicit long-range electrostatics. PET-MAD's energies favour large dipoles more than r²SCAN's do, so it probably exaggerates differences between layers. The slab's free faces can set its gap. The melt's height is fixed by an assumed volume for each oxide, which the added thickness mostly repeats.", "note": "This is one small glass. Its step scatters from glass to glass by 0.6 to 1.2 V, depending on the layer, so only the mean of many is a prediction. A state's shares are as the DFT code divides it among the atoms, and another division would give other shares.", "zero_of_the_shifts": "The blank only adds HfO₂ to HfO₂, which should shift nothing, yet its vacuum step lies 0.26 ± 0.05 V from that of the stack with no layer, for an unknown cause. So the zero of these shifts is unsure by about that much, and those from the blank were mostly more negative than the measured ones. This layer's mean shift is negative from the blank and positive from the stack with no layer, so the calculation doesn't show which way it moves a threshold.", "threshold_shift_of_all_cells_V": {"mean": -0.219, "standard_error": 0.077, "cells": 128, "mean_from_the_stack_with_no_layer": 0.046}, "r2SCAN": {"vacuum_step_hafnia_less_silica_eV": -1.819, "slab_gap_eV": 4.335, "highest_filled_state_shares": {"O": 0.94, "Si": 0.0, "Hf": 0.06, "P": 0.0, "Sc": 0.0}, "lowest_empty_state_shares": {"O": 0.47, "Si": 0.0, "Hf": 0.52, "P": 0.0, "Sc": 0.01}, "threshold_shift_V": 0.729, "largest_force_left_eV_per_angstrom": 0.112, "dopants": {"P": {"effective_coordination_number": 3.96, "oxygen_bond_angstrom": 1.532, "share_of_its_oxygens_on_Si": 0.0, "share_of_its_oxygens_on_Hf": 0.75}, "Sc": {"effective_coordination_number": 4.33, "oxygen_bond_angstrom": 2.041, "share_of_its_oxygens_on_Si": 0.4, "share_of_its_oxygens_on_Hf": 0.64}}, "Si_O_Si_bridges": 41, "oxygens_on_one_Si": 14, "O_O_bonds": 0}, "structure_from_the_learned_potentials": {"cell_angstrom": [10.5, 10.5, 29.0], "elements": "O O O Si O O Si Si O O O O O O Si O O Si Si O O O Si O O Si Si Si Si O O O Si Si O O O O O O O O O Si O Si O O O O O O Si Si Si O Si O Si O Si O O Si O Si Si O O O O O O O Hf Hf O O O Hf O O O Hf O Hf Hf O O O O Hf O Hf O O Hf O Hf O Hf O O Hf O Hf O O O O O O Hf O O O O Hf Hf Hf O O O O O Hf O Hf O O O Hf Hf Hf O O Hf O Hf O O O O O O O P O O Sc O Sc O Sc O O P O Sc Sc Sc O O O O O", "tags": "0101010001001100011110011111000000101000011100110011001110000000111100112121111221111222211111112111122221221222211122112221111212112112212211211111111111111111111111", "positions_angstrom": [[1.491, 1.993, 8.734], [1.973, 3.958, 10.253], [9.067, 2.102, 5.229], [6.226, 7.651, 11.416], [9.126, 8.83, 7.386], [2.544, 7.696, 9.913], [10.117, 4.784, 8.11], [3.852, 3.66, 6.398], [1.049, 8.034, 7.453], [5.072, 8.196, 10.325], [8.272, 7.332, 5.386], [5.706, 0.946, 7.956], [7.42, 2.233, 9.589], [0.231, 10.2, 8.822], [5.2, 6.271, 7.012], [8.322, 10.027, 5.191], [3.523, 3.583, 7.958], [0.688, 0.961, 9.718], [1.903, 4.833, 11.592], [0.869, 6.075, 11.252], [6.785, 9.082, 12.1], [2.605, 4.09, 5.485], [10.39, 8.672, 8.389], [1.599, 0.539, 10.955], [1.4, 8.413, 12.165], [8.479, 2.302, 10.821], [6.746, 0.023, 11.408], [1.223, 7.59, 10.792], [1.323, 4.971, 5.86], [8.034, 4.657, 5.582], [4.728, 7.453, 6.006], [4.507, 6.543, 8.46], [7.152, 0.854, 8.707], [3.943, 8.838, 6.302], [4.369, 8.302, 15.694], [4.949, 4.838, 6.308], [9.815, 4.708, 9.65], [9.481, 3.463, 7.406], [6.614, 1.457, 5.51], [8.233, 0.871, 7.488], [0.058, 4.29, 5.12], [7.191, 10.224, 9.852], [3.344, 5.388, 11.965], [3.958, 7.89, 9.165], [1.112, 4.947, 7.488], [1.286, 8.006, 5.84], [9.882, 1.729, 10.348], [3.975, 2.358, 10.106], [4.82, 10.1, 5.875], [6.773, 6.34, 7.273], [8.434, 3.64, 11.764], [10.39, 7.881, 9.841], [9.26, 3.594, 5.789], [5.319, 1.043, 6.365], [2.738, 2.963, 9.229], [2.831, 9.723, 13.918], [4.579, 2.215, 11.595], [9.29, 6.03, 7.471], [9.034, 8.709, 5.762], [0.013, 8.662, 5.112], [8.076, 6.075, 6.389], [2.578, 8.879, 5.452], [1.52, 6.485, 5.363], [8.101, 0.973, 5.865], [5.674, 6.794, 12.679], [1.71, 8.506, 13.77], [0.488, 0.094, 15.13], [0.351, 9.139, 14.413], [3.565, 8.89, 7.881], [4.25, 2.17, 5.969], [5.32, 0.748, 11.596], [7.784, 1.234, 11.991], [6.853, 5.345, 23.181], [9.761, 7.312, 19.077], [4.141, 5.582, 23.281], [5.679, 5.529, 18.422], [3.442, 2.243, 12.719], [6.462, 10.033, 19.627], [1.605, 7.091, 19.982], [4.258, 1.68, 23.321], [8.165, 0.231, 23.323], [3.917, 10.072, 17.912], [6.946, 4.293, 19.914], [8.04, 8.812, 19.219], [7.726, 1.938, 15.022], [6.923, 7.273, 22.495], [1.359, 3.538, 21.712], [5.22, 7.295, 23.714], [10.439, 3.463, 23.3], [5.644, 6.341, 16.608], [4.409, 7.322, 18.696], [1.49, 5.118, 14.672], [7.94, 1.97, 17.72], [9.27, 1.9, 19.263], [8.161, 1.428, 20.917], [1.86, 3.805, 16.178], [9.516, 9.053, 23.116], [2.11, 3.743, 19.884], [1.277, 3.867, 18.169], [5.784, 3.808, 14.696], [0.889, 10.43, 18.061], [7.982, 8.031, 23.888], [8.268, 6.156, 21.35], [9.131, 5.082, 22.875], [5.648, 1.929, 21.888], [4.575, 9.112, 19.483], [2.672, 2.089, 22.239], [4.852, 5.37, 21.466], [9.804, 3.89, 19.007], [2.287, 4.995, 22.718], [2.936, 10.472, 23.48], [8.44, 8.986, 21.406], [6.343, 3.851, 21.733], [1.982, 7.106, 14.513], [3.407, 9.453, 21.128], [9.485, 10.351, 18.878], [10.214, 6.742, 23.361], [4.131, 8.909, 22.95], [4.169, 3.652, 16.123], [7.784, 0.443, 16.421], [4.588, 3.63, 23.796], [5.449, 10.49, 23.441], [7.976, 3.27, 22.779], [6.07, 10.209, 15.625], [1.219, 8.346, 17.841], [8.613, 5.494, 19.445], [7.065, 7.05, 19.272], [9.343, 1.774, 22.658], [0.937, 5.902, 17.872], [0.164, 0.325, 23.268], [3.668, 4.953, 17.737], [7.231, 3.031, 13.444], [6.785, 0.09, 21.815], [3.94, 10.298, 15.908], [0.537, 1.937, 18.104], [2.834, 7.323, 23.176], [1.645, 0.193, 21.747], [7.788, 5.198, 17.642], [1.251, 6.8, 21.969], [5.756, 8.744, 21.548], [0.18, 1.854, 21.091], [0.006, 5.142, 21.292], [0.793, 8.769, 22.084], [7.642, 9.004, 17.252], [3.586, 5.246, 14.921], [0.635, 1.261, 14.063], [8.874, 5.976, 14.44], [5.717, 3.628, 17.428], [7.412, 6.817, 10.711], [3.644, 6.788, 16.655], [1.678, 0.075, 19.776], [6.411, 8.066, 15.832], [3.977, 1.756, 15.799], [2.087, 0.862, 12.794], [10.142, 5.745, 15.291], [8.175, 4.555, 14.503], [0.784, 7.174, 18.704], [7.958, 7.044, 14.999], [7.388, 3.67, 16.451], [8.985, 5.729, 11.077], [4.791, 5.158, 13.197], [5.668, 3.354, 12.103], [9.755, 0.153, 16.179], [1.773, 0.028, 16.2], [9.251, 6.248, 13.003], [1.239, 4.213, 12.956]]}, "structure_after_r2SCAN": {"cell_angstrom": [10.5, 10.5, 29.0], "elements": "O O O Si O O Si Si O O O O O O Si O O Si Si O O O Si O O Si Si Si Si O O O Si Si O O O O O O O O O Si O Si O O O O O O Si Si Si O Si O Si O Si O O Si O Si Si O O O O O O O Hf Hf O O O Hf O O O Hf O Hf Hf O O O O Hf O Hf O O Hf O Hf O Hf O O Hf O Hf O O O O O O Hf O O O O Hf Hf Hf O O O O O Hf O Hf O O O Hf Hf Hf O O Hf O Hf O O O O O O O P O O Sc O Sc O Sc O O P O Sc Sc Sc O O O O O", "tags": "0101010001001100011110011111000000101000011100110011001110000000111100112121111221111222211111112111122221221222211122112221111212112112212211211111111111111111111111", "positions_angstrom": [[1.491, 1.993, 8.734], [1.958, 3.981, 10.166], [9.067, 2.102, 5.229], [6.09, 7.642, 11.498], [9.126, 8.83, 7.386], [2.47, 7.568, 9.814], [10.117, 4.784, 8.11], [3.852, 3.66, 6.398], [1.049, 8.034, 7.453], [4.953, 8.18, 10.387], [8.272, 7.332, 5.386], [5.706, 0.946, 7.956], [7.411, 2.228, 9.577], [0.247, 10.18, 8.86], [5.2, 6.271, 7.012], [8.322, 10.027, 5.191], [3.523, 3.583, 7.958], [0.69, 0.967, 9.722], [1.815, 4.788, 11.525], [0.775, 6.026, 11.236], [6.717, 9.074, 12.108], [2.605, 4.09, 5.485], [10.39, 8.672, 8.389], [1.599, 0.583, 10.973], [1.339, 8.392, 12.002], [8.466, 2.277, 10.806], [6.704, 0.005, 11.393], [1.153, 7.504, 10.698], [1.323, 4.971, 5.86], [8.034, 4.657, 5.582], [4.728, 7.453, 6.006], [4.507, 6.543, 8.46], [7.152, 0.854, 8.707], [3.943, 8.838, 6.302], [4.025, 8.182, 15.514], [4.949, 4.838, 6.308], [9.77, 4.692, 9.643], [9.481, 3.463, 7.406], [6.614, 1.457, 5.51], [8.233, 0.871, 7.488], [0.058, 4.29, 5.12], [7.157, 10.208, 9.841], [3.23, 5.382, 11.934], [3.909, 7.866, 9.158], [1.112, 4.947, 7.488], [1.286, 8.006, 5.84], [9.872, 1.722, 10.337], [3.928, 2.294, 10.071], [4.82, 10.1, 5.875], [6.773, 6.34, 7.273], [8.366, 3.611, 11.736], [10.318, 7.823, 9.785], [9.26, 3.594, 5.789], [5.319, 1.043, 6.365], [2.729, 2.952, 9.199], [2.584, 9.709, 13.813], [4.512, 2.201, 11.56], [9.29, 6.03, 7.471], [9.034, 8.709, 5.762], [0.013, 8.662, 5.112], [8.076, 6.075, 6.389], [2.578, 8.879, 5.452], [1.52, 6.485, 5.363], [8.101, 0.973, 5.865], [5.512, 6.875, 12.822], [1.487, 8.47, 13.607], [0.14, -0.023, 14.933], [0.065, 9.085, 14.104], [3.565, 8.89, 7.881], [4.25, 2.17, 5.969], [5.295, 0.757, 11.617], [7.764, 1.199, 11.954], [6.41, 5.127, 22.968], [9.347, 7.188, 18.969], [3.698, 5.364, 23.068], [5.34, 5.391, 18.242], [3.391, 2.27, 12.696], [6.037, 9.842, 19.431], [1.224, 6.909, 19.789], [3.815, 1.462, 23.108], [7.722, 0.013, 23.11], [3.507, 9.923, 17.732], [6.564, 4.106, 19.734], [7.604, 8.603, 19.0], [7.429, 1.792, 14.877], [6.48, 7.055, 22.282], [0.916, 3.32, 21.499], [4.776, 7.077, 23.501], [9.996, 3.244, 23.088], [5.331, 6.231, 16.424], [4.05, 7.184, 18.513], [1.234, 5.051, 14.511], [7.511, 1.74, 17.553], [8.849, 1.63, 19.073], [7.724, 1.2, 20.715], [1.535, 3.711, 16.003], [9.072, 8.835, 22.903], [1.672, 3.483, 19.657], [0.819, 3.593, 17.959], [5.541, 3.703, 14.611], [0.459, 10.154, 17.83], [7.538, 7.813, 23.675], [7.825, 5.937, 21.137], [8.688, 4.864, 22.662], [5.205, 1.711, 21.675], [4.152, 8.966, 19.296], [2.229, 1.871, 22.026], [4.408, 5.151, 21.253], [9.355, 3.583, 18.826], [1.844, 4.777, 22.505], [2.493, 10.253, 23.267], [7.997, 8.768, 21.193], [5.9, 3.633, 21.52], [1.687, 7.056, 14.362], [2.974, 9.29, 20.932], [9.048, 10.106, 18.627], [9.771, 6.524, 23.148], [3.688, 8.691, 22.738], [3.839, 3.542, 15.963], [7.418, 0.246, 16.231], [4.145, 3.412, 23.582], [5.006, 10.272, 23.228], [7.533, 3.051, 22.566], [5.709, 10.094, 15.383], [0.811, 8.041, 17.594], [8.278, 5.273, 19.266], [6.683, 6.836, 19.095], [8.899, 1.556, 22.445], [0.333, 5.597, 17.86], [-0.28, 0.107, 23.055], [3.331, 4.863, 17.551], [7.072, 2.966, 13.348], [6.342, -0.129, 21.602], [3.618, 10.183, 15.734], [0.123, 1.67, 17.884], [2.391, 7.105, 22.964], [1.202, -0.025, 21.534], [7.454, 5.023, 17.471], [0.808, 6.582, 21.756], [5.313, 8.526, 21.335], [-0.254, 1.625, 20.885], [-0.446, 4.923, 21.048], [0.35, 8.551, 21.871], [7.188, 8.811, 17.04], [3.301, 5.159, 14.781], [0.34, 1.233, 13.977], [8.692, 5.866, 14.411], [5.349, 3.477, 17.291], [7.24, 6.73, 10.83], [3.332, 6.695, 16.535], [1.193, -0.214, 19.564], [6.046, 7.909, 15.514], [3.566, 1.648, 15.639], [1.93, 0.981, 12.822], [9.917, 5.592, 15.301], [7.946, 4.468, 14.419], [0.342, 6.952, 18.548], [7.77, 6.944, 14.904], [7.032, 3.477, 16.333], [8.866, 5.66, 11.067], [4.646, 5.133, 13.185], [5.578, 3.383, 11.996], [9.377, -0.068, 15.946], [1.398, -0.17, 16.023], [9.195, 6.114, 12.999], [1.112, 4.066, 12.813]]}, "run_times": ["melt and quench of 2 cells with the learned potential PET-MAD, 64 runs (166 atoms): 2,189 to 5,757 s each on 4 vCPUs (AMD EPYC, Intel Xeon).", "r²SCAN relaxation, 128 runs (166 atoms): 149 to 872 s each on 16 vCPUs (AMD EPYC, Intel Xeon).", "HSE06 single point, 4 runs (166 atoms): 520 to 951 s each on 16 vCPUs (AMD EPYC, Intel Xeon)."]}